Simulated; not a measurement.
{"formula": "Sr2MgSb2", "space_group": "Cmc2_1", "property": "point defect", "of": {"defect": "interstitial Sb"}, "method": {"name": "r²SCAN+rVV10 supercell at one k-point, searched from several starting structures in PBEsol, corrected for its size, and set against HSE06's band edges", "program": "VASP 6.6.1, with our DFT code for the band edges and the permittivity, and pydefect 0.10.1 for the correction", "known_error": "This sort of defect wasn't checked systematically, but donors' levels deeper than 0.1 eV were 0.4 eV from measured ones on average, and anion vacancies' 0.6 eV, and localised holes were up to 0.8 eV too deep; formation energies were 0.5 eV off for Schottky and Frenkel pairs, nearly all in halides, and a like calculation of neutral oxygen vacancies was 0.8 eV off."}, "notes": ["Charges from +3 to −3 were calculated, in a supercell of 50 atoms whose images lie 12.2 Å apart. There, at one mean-value k-point, away from Γ, VASP relaxed 24 defect structures with PBEsol, and then, with r²SCAN+rVV10, the best at each charge that the defect held. A relaxation stops, often at its first step in the second functional, once it is predicted to gain under 4 meV more in the first or 8 meV in the second, and that gain is counted. One that runs out of steps may have up to 50 meV left. The size correction (after Kumagai and Oba) uses a static permittivity of 13.9 to 14.4 by axis.", "The remaining notes are on the crystal's structure and ground state.", "Without spin–orbit coupling, a narrow gap in r²SCAN+rVV10 of a compound of Sb, Te, Hg or Tl can be too wide as well as too narrow.", "With spin–orbit coupling a gap in r²SCAN+rVV10 is usually too narrow, so it needn't be nearer the real one than the gap without."], "caution": "Some of these results are doubtful; see the notes after them.", "values": {"host_band_gap_eV": 1.36, "stable_charges": null, "transition_levels": [{"charges": "+2/+1", "above_valence_band_eV": null, "below_conduction_band_eV": null}, {"charges": "+1/0", "above_valence_band_eV": null, "below_conduction_band_eV": null}, {"charges": "0/-1", "above_valence_band_eV": 0.69, "below_conduction_band_eV": 0.68}], "formation_energy_with_fermi_level_at_valence_band_top_eV": {"+3": 1.3, "+2": 1.03, "+1": null, "0": 1.64, "-1": 2.33, "-2": 4.42}, "formation_energy_with_fermi_level_in_mid_gap_eV": null, "growth_for_these_energies": {"favours_the_defect": "most", "chemical_potentials_from_elements_at_0_K_eV": {"Sb": -0.5}, "in_equilibrium_with": ["solid SrMg₂Sb₂ from the Materials Project", "solid Sr₅Sb₄ (structure by analogy)"]}, "opposite_growth": {"chemical_potentials_from_elements_at_0_K_eV": {"Sb": -2.12}, "in_equilibrium_with": ["elemental Mg", "solid Sr₅Sb₃ from the Materials Project"], "adds_to_formation_energy_eV": 1.62}, "unpaired_electrons": {"+2": 1, "+1": 0, "0": 1, "-1": 0}}, "structure": {"cell": {"a": 4.766, "b": 17.834, "c": 7.938}, "sites": [["Sr", "4a", 0, 0.0293, 0], ["Sr", "4a", 0, 0.2027, 0.3264], ["Mg", "4a", 0, 0.4051, 0.1545], ["Sb", "4a", 0, 0.1713, 0.7423], ["Sb", "4a", 0, 0.4364, 0.7891]], "relaxed_in": "r²SCAN+rVV10", "starting_structure": "a calculated one, made by putting other elements into a structure from the Materials Project or the Crystallography Open Database and relaxing it with the learned potential PET-OMat"}, "ground_state": {"method": "r²SCAN+rVV10", "program": "our DFT code", "energy_above_hull_meV_per_atom": 0, "magnetic_order": "none"}, "notes_on_the_results": {"notes": ["Aligned by the mean electrostatic potential, HSE06's valence-band top lies 0.17 eV below r²SCAN+rVV10's, and its conduction-band bottom 0.05 eV above r²SCAN+rVV10's, whose gap is 1.15 eV with the supercell's settings. These values leave out spin–orbit coupling, which narrows the ground state's gap by 0.16 eV. Unless it is said below, a deep level stays put while those edges move, so its depth changes by that edge's shift.", "The charges' crossing (+2/−1) lies 0.43 eV above the valence-band top. At the level (0/−1) the hole is localised on a single Sb (one with 1 Mg and 4 Sr neighbours), though it is at the point of spreading. Its energy is taken from the orbital that it empties, in the distorted cell with that orbital filled, since r²SCAN would spread it out, and moves with the valence-band top from r²SCAN to HSE06. In our tests holes that spread this far over their neighbours came out 0.2 to 0.3 eV too deep in a cell of the usual size.", "At a charge of −1, it has 2 Sb at 2.93 to 3.42 Å, 1 Mg at 3.05 Å and 4 Sr at 3.07 to 3.57 Å, and one Sr atom has moved 1.0 Å away from it. At a charge of +2, with one unpaired electron and 64% of the atoms' spin on three Sb, it has 2 Sb at 2.86 to 2.89 Å and 2 Sr at 3.42 to 3.48 Å, and one Sr atom has moved 0.8 Å away from it. At a charge of 0 the defect has the localised hole. 38% of its orbital is on one Sb, with 20% in all on two more Sb nearby. The first Sb's bond to Mg, of 3.05 Å, lengthens by 0.38 Å, and its 4 bonds to Sr, of 3.07 to 3.57 Å, lengthen by between 0.00 and 0.33 Å. The Sb moves 0.32 Å relative to those neighbours.", "At a charge of +1 it or the atoms near it can rearrange, but the best such structure that was found misses being stable by 0.17 eV where it comes nearest: it has 1 Mg at 2.93 Å, 3 Sb at 2.93 to 3.16 Å and 5 Sr at 3.18 to 3.75 Å.", "From its element at 0 K, whatever else that would form, it costs 0.50 eV less.", "The following capture's numbers are only for information, and aren't settled, since the carrier is loosely trapped, and in GaN such a one's emission came out 0.8 eV too low. At a charge of 0 the defect can capture an electron from the conduction-band bottom, which frees 0.68 eV. The atoms then move, by 4.6 amu^½ Å in mass-weighted distance, and give 0.34 eV to phonons, so the emission peaks at 0.33 eV. Of that relaxation, 0.08 eV is the correction for the cell's size, mostly for the ions' polarisation beyond it. The motion and its forces are only those within the cell. By the forces that set off that motion, the phonons' mean energy is 14 meV, and so the Huang–Rhys factor is 24. That makes the band 0.17 eV wide at half its height in the cold, and 0.32 eV at 300 K. The two states' parabolas cross 0.08 eV up, which is the classical barrier to capture without light. Any error in HSE06's gap passes into these energies.", "The closed shell at a charge of +1 came out unstable beside a stable open one, from whose structure it wasn't started. So a lower form or spin of it may have been missed, and its energy and levels aren't settled. That charge may be the lowest in mid-gap, so the energy there isn't settled.", "These numbers aren't settled, and are only for information. The charges that came out stable are +2, 0 and −1. With the Fermi level at the valence-band top, the formation energy came out at 1.51 eV at a charge of +1. Counted from the valence-band top, the runs put the level (+2/0) at 0.31 eV. In mid-gap the formation energy came out at 1.64 eV.", "With the Fermi level at the valence-band top, the formation energy is 6.65 eV at a charge of −3. By these runs that charge is never stable, and in a larger cell the defect may not keep it.", "The size correction reaches 1.5 eV, so the energy at a charge of +3 is less sure. Each charge's spin was chosen at a k-point that splits degenerate levels, and in PBEsol unless another came close there, so a higher one may be the true one. Only its likeliest places were calculated, so a lower one may have been missed. Only the nearest neighbours are listed, so longer bonds may be left out."]}, "run_times": {"this_property": ["Our DFT code, r²SCAN single point, 2 runs (10 atoms): 13 s (36 k-points) and 25 s (144 k-points) on 4 vCPUs (AMD EPYC).", "Our DFT code, r²SCAN single point with band energies, 3 runs (10 atoms, 36 k-points): from 17 s (bands at 11 k-points) to 43 s (bands at 62 k-points) on 4 vCPUs (AMD EPYC), summing to 80 s.", "Our DFT code, HSE06 single point with band energies (10 atoms, 48 k-points, bands at 2 k-points): 97 s on 16 vCPUs (Intel Xeon).", "Our DFT code, r²SCAN single point with band energies (10 atoms, 72 k-points, bands at 4 k-points): 14 s on 4 vCPUs (Intel Xeon).", "Our DFT code, r²SCAN DFPT Γ-point phonons, permittivity and Born charges with their ground state (10 atoms, 80 k-points, 270-point k-mesh for the density and further k-points of its own for the field's response): 3.3 min on 16 vCPUs (Intel Xeon).", "pydefect, finite-size charge corrections, 34 runs: 2 to 5 s each on 4 vCPUs, summing to 1.8 min.", "Its runs, timed or not, include those on the perfect crystal, and any on an element, but not those behind its hull of competing phases."]}}